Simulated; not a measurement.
{"formula": "Ru0.25Co0.75Si", "space_group": "P2_13", "property": "random alloy", "of": {"alloy": "Ru1-xCoxSi", "x": 0.75}, "method": {"name": "r²SCAN on a special quasirandom cell of 64 atoms, at 0 K and without the entropy of mixing", "program": "The DFT code (the second only in the runs whose times name it), and icet 4.0 for the arrangement", "known_error": "We have no test on such alloys, and in our tests on six alloys of two metals, the mixing energy missed the measured or fitted one by 17 meV per atom on average, and by 48 in Cu–Au."}, "notes": ["In our tests on metals, r²SCAN made strong magnets' moments 14% too large on average, and gave moments to many that have no magnetic order, which can also shift a mixing energy.", "The distances are means over each shared site's 13 nearest atoms.", "The formation energy is relative to ferromagnetic fcc Co (lower in r²SCAN than its usual form), hcp Ru and diamond Si.", "Our list of phases has no other structure of this formula, so none was compared.", "r²SCAN puts the magnetic metals Cr, Fe and Co too low in energy beside many of their compounds, so one that has been made can seem unstable, most of all where that element is among its competing phases. In our tests, the formation energies of CoSb, Co₂P, Zr₂Co, HfCo₂, FeGe, FeSi and Cr₃Si lay about 0.1 to 0.2 eV per atom above measured ones, but those of Pt's alloys with Cr or Fe (CrPt₃, FePt, FePt₃ and Fe₃Pt) lay about as far below."], "structure": {"cell": {"a": 4.486}, "sites": [[{"Ru": 0.25, "Co": 0.75}, "4a", 0.1092, 0.1092, 0.1092], ["Si", "4a", 0.4078, 0.4078, 0.4078]], "relaxed_in": "r²SCAN", "starting_structure": "one between the relaxed RuSi and CoSi, both begun in the structure of RuSi, which is a calculated one from the Materials Project"}, "values": {"mixing_energy_meV_per_atom": 29.0, "interaction_parameter_eV_per_shared_site": 0.309, "formation_energy_eV_per_atom": -0.495, "net_spin_moment_μB_per_atom": 0.13, "mean_sizes_of_spin_moments_in_atomic_spheres_μB": {"Co": 0.47, "Ru": 0.13}, "density_g_per_cm3": 7.18, "volume_Å3_per_atom": 11.29, "volume_above_vegards_law_percent": 1.5, "mean_nearest_neighbour_distances_Å": {"Ru–Ru": 2.83, "Ru–Co": 2.77, "Ru–Si": 2.45, "Co–Co": 2.74, "Co–Si": 2.39}}, "ground_state": {"method": "r²SCAN", "program": "dft", "energy_above_hull_meV_per_atom": 29}, "notes_on_the_results": {"notes": ["The cell has no gap in r²SCAN, so HSE06 wasn't run.", "The mixing energy takes the end members on the cell's own k-points, and would be 29.0 meV per atom with them on their usual meshes. In our tests on small cells of metals, the k-points left errors of up to 4 meV per atom in the mixing energy.", "Neither end member was found to have moments. The cell was first relaxed without spin, and then again from 3 μB on each Co, all parallel. That ended 12.4 meV per atom lower, and gives the values. No other start was tried, so a lower state may exist. A run without spin in both builds of the DFT code puts its energy on the end members' scale, which shifts it by 0.01 meV per atom.", "Of its spins of over 0.2 μB, 4 of the 20 on Co ended against the net moment, and 4 of the 20 on Co had turned over.", "The structure is the supercell's average, in RuSi's symmetry, and the atoms lie up to 0.11 Å from its sites. A learned potential took the relaxation's first steps, and DFT finished it."]}, "run_times": {"this_property": ["r²SCAN single point, 10 runs (8 atoms): from 2 s (108 k-points, light settings) to 1.8 min (432 k-points, spin-polarised, light settings) on 4 vCPUs (AMD EPYC), summing to 3.9 min.", "r²SCAN single point, 8 runs: from 22 s (8 atoms, 1,200 k-points) to 43 min (64 atoms, 72 k-points, spin-polarised) on 16 vCPUs, summing to 66 min.", "r²SCAN relaxation, 2 runs (8 atoms): 12 s (250 k-points, 4 steps) and 38 s (432 k-points, 5 steps) on 4 vCPUs.", "r²SCAN relaxation, 2 runs (64 atoms, 72 k-points): 48 min (5 steps) and 5.7 h (spin-polarised, 7 steps) on 16 vCPUs.", "r²SCAN single point with band energies, 4 runs (8 atoms): from 7 s (250 k-points, bands at 42 k-points) to 20 s (9×9×9 k-mesh, bands at 162 k-points) on 4 vCPUs (AMD EPYC), summing to 44 s.", "r²SCAN single point with band energies (8 atoms, 9×9×9 k-mesh, bands at 508 k-points): 19 s on 16 vCPUs (AMD EPYC).", "The learned potential PET-OMat, first guess at the structure, which DFT may not use (8 atoms): 11 s on 4 vCPUs (AMD EPYC).", "The learned potential PET-MAD, relaxations of the shaken end members, with the choice of their supercell (64 atoms): 34 s on 4 vCPUs (AMD EPYC).", "icet and the learned potential PET-MAD, search for a special quasirandom structure, and its relaxation to start DFT from (64 atoms): 39 s on 4 vCPUs (AMD EPYC).", "r²SCAN single point, 2 runs (64 atoms): 90 s (72 k-points) and 12 min (150 k-points, spin-polarised) on 16 vCPUs (Intel Xeon).", "Together these used 125 vCPU-hours.", "Its runs, timed or not, include those on its pure end members."]}}